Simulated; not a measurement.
{"formula": "Hf2TiPt", "space_group": "P4/mmm", "property": "magnetic ground state among collinear orders", "method": {"name": "r²SCAN", "program": "dft", "known_error": "On metals with no moment on V to Ni or in an f shell in our tests, it told rightly whether a magnet has a net moment or is an antiferromagnet in 4 of 7, gave moments to 7 of 18 that have no magnetic order, and made weak magnets' moments several times too large. Its competing phases and elements may have used any of our builds. Put on one zero, their energies agreed within 0.13 meV per atom in nine of ten, but about one magnetic run in fifty ended in another state."}, "notes": ["The moments are spins alone, and a site's is that within a sphere whose radius is about 0.4 of its atom's shortest bond.", "The values with spin–orbit coupling rest on a further run, with no atom moved and the spins started along c. All the others leave it out.", "r²SCAN can give a metal moments that are too large, or that the real one lacks, and can choose the wrong order."], "caution": "Some of these results are doubtful; see the notes after them.", "structure": {"cell": {"a": 3.381, "c": 6.603}, "sites": [["Hf", "2g", 0, 0, 0.2572], ["Ti", "1c", 0.5, 0.5, 0], ["Pt", "1d", 0.5, 0.5, 0.5]], "relaxed_in": "r²SCAN", "starting_structure": "a calculated one from the Alexandria database"}, "values": {"magnetic_order": "antiferromagnetic", "kind_of_order_is_decided_in_this_method": true, "net_moment_μB_per_formula_unit": 0.0, "site_moments_μB": {"Ti": [1.33, -1.33]}, "with_spin_orbit": {"sizes_of_spin_moments_μB": {"Ti": 1.34}}, "without_it_on_the_same_k_points": {"sizes_of_spin_moments_μB": {"Ti": 1.34}}, "list_of_orders": [{"order": "the ground state's order (spins opposed in all of the Ti–Ti pairs at 3.38 Å and none at 6.60 Å)", "energy_meV_per_magnetic_atom": -167}, {"order": "spins opposed in all of the Ti–Ti pairs at 3.38 Å and all at 6.60 Å", "energy_meV_per_magnetic_atom": -159}, {"order": "spins opposed in half of the Ti–Ti pairs at 3.38 Å and all at 6.60 Å (0.9 μB on Ti)", "energy_meV_per_magnetic_atom": -42}, {"order": "parallel spins (0.4 μB on Ti)", "energy_meV_per_magnetic_atom": 0}]}, "ground_state": {"method": "r²SCAN", "program": "dft", "energy_above_hull_meV_per_atom": 78}, "notes_on_the_results": {"notes": ["By their coarse meshes of k-points, the list's energies can be several meV off.", "Spins are opposed in all of the Ti–Ti pairs at 3.38 Å and in none at 4.78 Å. The spins form alternating (110) layers, 2.4 Å apart.", "This is the lowest state found from 22 collinear starts. The list's distances and energies, per Ti, are from rougher runs with fewer k-points, on one structure close to the final one. With the two compared states relaxed and with the full k-points, this state lies 119 meV per Ti below the state without moments."]}}